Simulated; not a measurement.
{"formula": "BaPd2Au", "space_group": "R-3m", "property": "relaxed structure and formation energy", "method": {"name": "r²SCAN", "program": "dft", "known_error": "On alloys and other crystals with few anions or none in our tests, it missed measured formation enthalpies by 0.05 eV per atom and volumes by 1.5% on average. Its competing phases and elements may have used any of our builds. Put on one zero, their energies agreed within 0.13 meV per atom in nine of ten, but about one magnetic run in fifty ended in another state."}, "notes": ["A learned potential took the relaxation's first steps, and DFT finished it. No distortion of lower symmetry was looked for, except any that an order of spins or orbitals brings, so the crystal may be unstable against one.", "The values with spin–orbit coupling rest on a further run, with no atom moved. All the others leave it out.", "The hull is built from a list of measured and predicted phases of these elements, in the same method. Most of those were relaxed by a learned potential and then loosely by DFT, which in a few left the potential's cell as it was.", "In our tests the cohesive energies of 22 transition metals missed by 0.4 eV per atom on average, and a compound carries its elements' errors in proportion.", "The states at the Fermi level are averaged over about 0.1 eV.", "The formation energy is relative to bcc Ba, fcc Pd (ferromagnetic in r²SCAN, unlike the real metal; the moments lower that metal by about 10 meV per Pd atom) and fcc Au."], "values": {"formation_energy_eV_per_atom": -0.567, "energy_above_hull_meV_per_atom": 59, "cohesive_energy_eV_per_atom": 3.98, "band_gap_eV": 0.0, "states_at_fermi_level_per_eV_per_atom": 0.31, "unenhanced_sommerfeld_coefficient_mJ_per_K2_per_mol_of_atoms": 0.73, "density_g_per_cm3": 9.19, "volume_Å3_per_atom": 24.71, "magnetic_order": "none", "formation_energy_with_spin_orbit_eV_per_atom": -0.569, "band_gap_with_spin_orbit_eV": 0.0, "states_at_fermi_level_with_spin_orbit_per_eV_per_atom": 0.32, "dimensions_of_bonding": 3, "is_polar": false, "nearest_neighbours_Å": {"Pd–Au": 2.72, "Ba–Pd": 2.97}, "neighbours": {"Ba": "8 Pd (2 at 2.97 and 6 at 3.52 Å, the nearest two 180° apart) and 6 Au at 3.76 Å", "Pd": "3 Au at 2.72 Å, 3 Pd at 2.78 Å and 4 Ba (1 at 2.97 and 3 at 3.52 Å)", "Au": "6 Pd at 2.72 Å and 6 Ba at 3.76 Å [distorted icosahedron]"}, "lowest_mixture_of_other_formulas": [{"formula": "Ba3Pd7Au2", "space_group": "R-3m", "share_of_atoms": 0.778, "formation_energy_eV_per_atom": -0.599, "structure_is_from": "Alexandria"}, {"formula": "BaAu2", "space_group": "P6/mmm", "share_of_atoms": 0.111, "formation_energy_eV_per_atom": -0.816, "structure_is_from": "the Materials Project"}, {"formula": "Ba2Pd5Au5", "space_group": "Pmmm", "share_of_atoms": 0.111, "formation_energy_eV_per_atom": -0.554, "structure_is_from": "OQMD"}], "energy_above_that_mixture_meV_per_atom": 51}, "structure": {"cell": {"a": 4.668, "c": 15.715}, "sites": [["Ba", "3a", 0, 0, 0], ["Pd", "6c", 0, 0, 0.189], ["Au", "3b", 0, 0, 0.5]], "relaxed_in": "r²SCAN", "before_relaxation": {"source": "a calculated one from the Alexandria database", "space_group": "R-3m", "cell": {"a": 4.714, "c": 15.901}, "sites": [["Ba", "3a", 0, 0, 0], ["Pd", "6c", 0, 0, 0.1905], ["Au", "3b", 0, 0, 0.5]]}}, "notes_on_the_results": {"notes": ["The crystal lies 59 meV per atom above another structure of this formula, one built by analogy with a form of SrPd₂Au, in space group R-3m too but with its atoms arranged differently. That structure has a formation energy of −0.626 eV per atom and 21.3 Å³ per atom, and is listed with 12 atoms in its primitive cell. On its own mesh of k-points, that structure's gap is zero in r²SCAN.", "No lower state came from starting with parallel spins."]}, "run_times": {"relaxation_and_ground_state": ["The learned potential PET-MAD, first guess at the structure, which DFT may not use (4 atoms): 11 s on 4 vCPUs (AMD EPYC).", "r²SCAN single point, 4 runs (4 atoms): from 7 s (432 k-points, light settings) to 11 s (432 k-points, spin-polarised, light settings) on 4 vCPUs (Intel Xeon), summing to 36 s.", "r²SCAN relaxation (4 atoms, 448 k-points, 5 steps): 14 s on 4 vCPUs (Intel Xeon).", "r²SCAN relaxation (4 atoms, 2,560 k-points, 5 steps): 20 s on 16 vCPUs (Intel Xeon).", "r²SCAN single point with band energies (4 atoms, 675 k-points, bands at 208 k-points): 27 s on 4 vCPUs (Intel Xeon).", "r²SCAN single point with density of states (4 atoms, 1,600 k-points): 29 s on 4 vCPUs (Intel Xeon).", "r²SCAN+SOC single point with density of states (4 atoms, 1,600 k-points): 27 s on 16 vCPUs (Intel Xeon).", "Together these used 20 vCPU-minutes."]}}